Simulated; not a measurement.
{"material": "amorphous Ta₇₀Al₃₀ oxide", "family": "optical oxide films and glasses", "design": {"base": "Ta", "second": "Al", "second_percent": 30, "third": null, "third_percent": 0, "fourth": null, "fourth_percent": 0}, "nominal_atomic_percent": {"Al": 9.38, "O": 68.75, "Ta": 21.88}, "method": "One cell of this glass, which learned potentials quenched from the melt and DFT then relaxed. One cell's values scatter about the glass's. Springs kept the hot anions from pairing. So fast a quench leaves more disorder than a real glass has, and the composition may really crystallise or unmix. VASP then calculated the cells in r²SCAN+rVV10 at one k-point, without spin. A cell counts as relaxed if no force is over 0.15 eV/Å. A learned potential proposes how the ions follow a strain or a field, and directions in which it slides are pinned. That can leave one cell's modulus a fifth too high. The moduli are Voigt's averages, an upper bound. Neighbours are counted within 1.32 times the cation's usual distance to its three nearest anions, and their means are over the cations. The mean bond length averages each kind of bond's median. The formation energy is from the elements' crystals and molecules, whose runs had their own cutoff and k-meshes, with no correction. The electrons' responses are plain r²SCAN's. The spectrum is of independent electrons on a finer mesh, with the empty bands raised by HSE06's shift. Tauc's line is fitted where α is 30,000 to 200,000 per cm, and no gap is given where it ends well below the cells' lowest transitions. The index is at 633 nm, from ε∞ in a finite field, with that spectrum's dispersion.", "check_against_measurements": {"summary": "Against measurements on dense films and bulk glasses of oxides and oxynitrides, this method's mean error, and its root-mean-square error in a change, were: density 1% low and 5% (45 cases); Young's modulus 18% low and 21% (29 cases); index 1% high and 3% (34 cases); dielectric constant κ 3% low and 37% (76 cases); Tauc gap 13% low and 23% (31 cases, and 1 with no value). Over amorphous materials of all sorts, they were 1% high and 2% for 50 bond lengths, and 1% high and 13% for 53 coordination numbers. No formation energy or thermal conductivity was compared.", "properties": {"density": {"bar": "met", "least_change_taken_as_resolved": "12%"}, "Young's modulus": {"bar": "missed, with an error in a change of 21% (23% among films), against a bar of 11% and 64% for predicting no change", "least_change_taken_as_resolved": "26%"}, "refractive index": {"bar": "missed, with an error in a change of 4.1% among films, against a bar of 3.5% and 19% for predicting no change", "least_change_taken_as_resolved": "7%"}, "dielectric constant κ": {"bar": "missed, with an error in a change of 37% (45% among films), against a bar of 15% and 90% for predicting no change", "least_change_taken_as_resolved": "57%"}, "Tauc gap": {"bar": "missed, with an error in a change of 23%, against a bar of 9% and 39% for predicting no change", "least_change_taken_as_resolved": "26%"}, "mean bond length": {"bar": "missed, with an error in a change of 2.7% among films, against a bar of 2% and 22% for predicting no change", "least_change_taken_as_resolved": "4%"}, "mean coordination number": {"bar": "missed, with an error in a change of 13% (15% among films), against a bar of 10% and 69% for predicting no change", "least_change_taken_as_resolved": "17%"}}}, "atoms_in_the_cell": {"Al": 9, "O": 66, "Ta": 21}, "density_g_per_cm3": 6.348, "youngs_modulus_gpa": 91.582, "mean_coordination": 5.267, "mean_bond_length_angstrom": 1.92, "formation_energy_ev_per_atom": -3.063, "static_dielectric_constant": 12.645, "refractive_index": 1.938, "tauc_gap_ev": 4.901, "bulk_modulus_gpa": 76.551, "shear_modulus_gpa": 35.208, "electronic_dielectric_constant": 3.627, "hse06_gap_between_levels_at_gamma_ev": 4.889, "failures": [], "structure_from_the_learned_potential": {"cubic_cell_side_angstrom": 11.053, "positions_angstrom": {"Al": [[6.462, 4.764, 3.087], [4.025, 8.907, 0.223], [4.393, 0.541, 5.546], [11.006, 3.022, 8.272], [10.988, 9.264, 8.831], [8.787, 0.02, 3.113], [3.339, 3.248, 7.068], [6.629, 9.386, 4.415], [4.005, 8.941, 5.33]], "O": [[4.219, 7.368, 1.068], [10.866, 10.914, 6.211], [10.58, 3.725, 6.718], [2.136, 5.563, 0.243], [8.016, 9.745, 7.132], [8.203, 7.842, 0.778], [9.829, 2.326, 9.422], [4.93, 3.756, 6.443], [10.285, 6.624, 10.887], [4.258, 1.608, 4.137], [7.887, 1.179, 8.472], [9.921, 7.235, 2.871], [4.042, 3.777, 0.639], [6.862, 8.183, 3.135], [2.391, 6.202, 8.616], [9.652, 5.13, 4.648], [7.757, 10.378, 10.281], [7.921, 1.651, 11.018], [6.087, 3.149, 2.75], [0.006, 0.73, 0.138], [3.557, 4.16, 3.075], [10.956, 8.87, 4.574], [2.83, 8.416, 4.088], [3.477, 7.91, 6.69], [5.277, 5.915, 2.482], [1.599, 9.836, 8.075], [1.017, 11.023, 2.538], [2.276, 1.976, 2.054], [5.447, 0.601, 9.701], [10.247, 9.414, 10.534], [2.095, 6.216, 2.729], [8.244, 7.229, 8.703], [8.244, 10.184, 4.555], [0.862, 6.402, 5.035], [5.892, 8.329, 5.718], [6.086, 3.182, 9.84], [8.433, 7.618, 5.583], [3.576, 3.382, 8.81], [1.118, 1.752, 7.969], [0.841, 8.311, 1.806], [9.891, 1.324, 3.457], [6.944, 5.118, 4.769], [0.354, 4.454, 9.22], [6.222, 6.21, 7.399], [1.411, 1.273, 5.066], [6.023, 9.014, 8.406], [5.707, 9.354, 0.741], [5.081, 10.206, 4.46], [10.383, 8.469, 7.359], [5.006, 1.342, 1.022], [3.832, 8.534, 9.597], [7.282, 0.206, 2.196], [7.713, 5.791, 2.405], [9.567, 9.948, 2.025], [2.134, 4.152, 6.208], [6.521, 6.336, 10.945], [2.785, 10.024, 0.627], [5.73, 0.445, 6.766], [10.184, 10.855, 8.585], [2.729, 1.452, 10.519], [0.922, 7.904, 9.432], [0.656, 3.546, 3.754], [7.706, 3.698, 7.613], [3.34, 1.536, 6.731], [8.521, 4.617, 10.152], [3.107, 10.372, 5.962]], "Ta": [[10.13, 8.457, 1.167], [6.557, 10.911, 8.271], [7.882, 2.958, 9.451], [3.421, 5.531, 1.719], [1.646, 0.386, 6.822], [8.351, 6.473, 10.364], [6.499, 4.626, 6.552], [0.526, 4.539, 5.348], [2.651, 8.064, 8.306], [0.988, 5.994, 9.939], [7.066, 8.029, 7.228], [1.759, 0.493, 0.827], [6.271, 7.399, 1.499], [1.195, 7.731, 3.672], [9.771, 9.461, 5.929], [0.689, 1.619, 3.462], [9.473, 0.416, 10.116], [8.678, 6.476, 3.997], [4.273, 2.533, 10.268], [6.528, 0.18, 0.522], [4.322, 2.505, 2.567]]}}, "structure_relaxed_by_dft": {"cubic_cell_side_angstrom": 11.007, "positions_angstrom": {"Al": [[6.458, 4.73, 3.03], [4.008, 8.873, 0.253], [4.389, 0.527, 5.525], [10.947, 3.016, 8.214], [10.952, 9.233, 8.77], [8.739, 0.033, 3.097], [3.317, 3.244, 7.03], [6.607, 9.332, 4.387], [4.003, 8.888, 5.306]], "O": [[4.168, 7.32, 1.066], [10.842, 10.911, 6.165], [10.508, 3.694, 6.654], [2.052, 5.457, 0.306], [7.982, 9.697, 7.114], [8.156, 7.823, 0.765], [9.798, 2.318, 9.387], [4.91, 3.715, 6.385], [10.239, 6.623, 10.865], [4.264, 1.608, 4.141], [7.871, 1.147, 8.467], [9.889, 7.229, 2.836], [4.02, 3.769, 0.655], [6.908, 8.079, 3.164], [2.468, 6.163, 8.678], [9.609, 5.15, 4.606], [7.709, 10.298, 10.227], [7.895, 1.611, 11.001], [6.091, 3.116, 2.691], [10.999, 0.734, 0.15], [3.569, 4.155, 3.11], [10.887, 8.863, 4.536], [2.833, 8.395, 4.052], [3.455, 7.868, 6.662], [5.261, 5.889, 2.471], [1.598, 9.807, 8.06], [1.008, 10.995, 2.571], [2.277, 1.982, 2.056], [5.414, 0.568, 9.674], [10.214, 9.385, 10.457], [2.05, 6.186, 2.744], [8.215, 7.154, 8.653], [8.211, 10.144, 4.541], [0.854, 6.424, 5.06], [5.851, 8.276, 5.682], [6.069, 3.142, 9.833], [8.385, 7.591, 5.571], [3.566, 3.376, 8.767], [1.139, 1.786, 7.939], [0.853, 8.31, 1.778], [9.825, 1.342, 3.469], [6.93, 5.108, 4.703], [0.303, 4.473, 9.125], [6.175, 6.154, 7.338], [1.431, 1.34, 5.061], [5.997, 8.933, 8.366], [5.689, 9.288, 0.783], [5.069, 10.162, 4.426], [10.345, 8.429, 7.307], [4.967, 1.329, 1.012], [3.831, 8.568, 9.575], [7.211, 0.203, 2.228], [7.703, 5.751, 2.327], [9.505, 9.936, 1.984], [2.118, 4.149, 6.174], [6.466, 6.315, 10.893], [2.787, 9.983, 0.685], [5.717, 0.425, 6.744], [10.132, 10.814, 8.509], [2.705, 1.434, 10.478], [0.91, 7.846, 9.352], [0.646, 3.59, 3.694], [7.686, 3.673, 7.583], [3.352, 1.528, 6.712], [8.491, 4.569, 10.174], [3.097, 10.324, 5.934]], "Ta": [[10.091, 8.425, 1.145], [6.538, 10.819, 8.245], [7.86, 2.939, 9.396], [3.391, 5.506, 1.73], [1.661, 0.4, 6.801], [8.312, 6.426, 10.334], [6.479, 4.578, 6.48], [0.506, 4.551, 5.312], [2.659, 8.031, 8.293], [0.983, 5.955, 9.909], [7.049, 7.946, 7.181], [1.743, 0.487, 0.848], [6.243, 7.369, 1.485], [1.187, 7.721, 3.652], [9.727, 9.465, 5.907], [0.672, 1.654, 3.462], [9.427, 0.391, 10.062], [8.606, 6.482, 3.944], [4.247, 2.521, 10.232], [6.506, 0.199, 0.522], [4.304, 2.499, 2.566]]}}, "run_times": ["melt and quench on the learned potential PET-MAD-S 1.6 (with VASP's single points, to correct its pressure), 6 runs (96 to 103 atoms): 3,615 to 8,979 s each on 4 vCPUs (AMD EPYC, Intel Xeon).", "r²SCAN+rVV10 relaxation in VASP, 6 runs (96 to 103 atoms): 744 to 1,745 s each on 16 vCPUs (AMD EPYC, Intel Xeon).", "r²SCAN response to a field in VASP, 4 runs (96 to 103 atoms): 1,293 to 2,293 s each on 16 vCPUs (AMD EPYC, Intel Xeon).", "r²SCAN response to a field in VASP (again, by damped steps, as the Born charges had missed their sum rule), 2 runs (96 to 102 atoms): 2,380 to 3,971 s each on 16 vCPUs (AMD EPYC).", "r²SCAN+rVV10 force constants in VASP, 4 runs (96 to 103 atoms): 422 to 758 s each on 16 vCPUs (AMD EPYC, Intel Xeon).", "r²SCAN+rVV10 elastic constants in VASP, 6 runs (96 to 103 atoms): 677 to 2,391 s each on 16 vCPUs (AMD EPYC, Intel Xeon).", "HSE06 levels in VASP, 4 runs (96 to 103 atoms): 196 to 231 s each on 16 vCPUs (AMD EPYC, Intel Xeon).", "r²SCAN optical spectrum in VASP, 4 runs (96 to 103 atoms): 623 to 961 s each on 16 vCPUs (AMD EPYC)."]}